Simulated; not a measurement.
{"formula": "Sr3Ni2In3", "space_group": "Cmcm", "property": "orbital make-up of the electronic states", "method": {"name": "r²SCAN, with Löwdin's projections of the states", "program": "our DFT code", "known_error": "In our tests on 61 crystals, our DFT code and VASP agreed within 0.05 eV on a centre and 1 point on a share nine times in ten, but another choice of orbitals often changes a share by 10 to 60% of itself, and typically moves a centre by 0.1 eV, or by 0.3 for an early metal's d and 0.7 for a metal's p."}, "notes": ["Our DFT code projects the states on free atoms' orbitals, made orthogonal by Löwdin's method, and our own script averages over energy, so counts and shares are approximate.", "A shell's centre is the mean energy of the middle 80% of its filled states, over all its element's atoms, and its marks are the means around their 10% and 90% points. Its count includes its share of the bonds, so a formally empty shell has one too.", "Energies are from the Fermi level, and states are counted down to −12 eV, or −17 for In 5s and In 5p. A shell may have gaps between its marks, so its centre is a mean and needn't be a level. Weight in a distant band can pull a mark far out, and the centre too.", "Densities of states are of both spins, and are converged to about 5%, except beside narrow peaks and in dips. Those at the Fermi level are averaged over about 0.1 eV, so beside a steep edge they take in its tail.", "The rest of the states lies in shells that aren't named, such as most elements' outer s, or in no orbital, as between the atoms. Most metals' empty p shells aren't projected on, so their neighbours' counts and shares take in part of that weight.", "The empty d shell of Sr is projected on for the shares, and not for the counts.", "The d shell of Sr is wide enough to take in part of the neighbours' states, so its weight at the Fermi level can be too high.", "These states are calculated without spin–orbit coupling, which would split In 5p."], "values": {"filled_shells": {"Ni 3d": {"electrons_per_atom": 9.0, "centre_eV": -1.37, "lower_mark_eV": -2.0, "upper_mark_eV": -0.8}, "In 5s": {"electrons_per_atom": 1.5, "centre_eV": -5.4, "lower_mark_eV": -7.3, "upper_mark_eV": -2.1}, "In 5p": {"electrons_per_atom": 2.7, "centre_eV": -1.79, "lower_mark_eV": -4.3, "upper_mark_eV": -0.3}}, "states_at_the_fermi_level_per_eV_per_atom": 0.52, "mean_states_per_eV_per_atom_in_ranges_from_the_fermi_level": {"−1.5 to 0 eV": 1.43, "−0.3 to 0 eV": 0.67, "0 to 0.3 eV": 0.58, "0 to 1.5 eV": 0.62}, "shares_at_the_fermi_level_percent": {"In 5p": 41, "Sr 4d": 25, "Ni 3d": 24, "In 5s": 3, "the rest": 8}, "states_at_the_fermi_level_per_eV_per_atom_of_its_element": {"Sr 4d": 0.35, "Ni 3d": 0.49, "In 5s": 0.036, "In 5p": 0.58}}, "structure": {"cell": {"a": 4.384, "b": 11.834, "c": 16.608}, "sites": [["Sr", "4c", 0, 0.1472, 0.25], ["Sr", "8f", 0, 0.4441, 0.106], ["Ni", "8f", 0, 0.2638, 0.6112], ["In", "4c", 0, 0.8505, 0.25], ["In", "8f", 0, 0.169, 0.0392]], "relaxed_in": "r²SCAN", "starting_structure": "a calculated one from the Alexandria database"}, "ground_state": {"method": "r²SCAN", "program": "our DFT code", "energy_above_hull_meV_per_atom": 89, "magnetic_order": "none"}, "notes_on_the_results": {"notes": ["Within 1.5 eV of the Fermi level the density of states, per eV and atom and averaged over about 0.1 eV, is highest (3.77) at −1.25 eV. It stays above half of that from −1.58 to −1.07 eV, which reaches beyond those 1.5 eV. Within 1.5 eV of the Fermi level it is lowest (0.45) at +1.00 eV.", "The remaining notes are on the crystal's structure and ground state.", "Another structure of this formula, one from Alexandria in space group C2/m, lies 47 meV per atom below the crystal."]}, "run_times": {"this_property": ["Our DFT code, r²SCAN single point with density of states, 2 runs (16 atoms, 243 k-points, 1,024-point k-mesh for the density of states): 92 to 95 s each on 16 vCPUs (Intel Xeon).", "Of these, the runs added for the analysis of the shells (methods run: r²SCAN) used 25 vCPU-minutes.", "Of these, the runs added for the analysis of the Fermi level (methods run: r²SCAN) used 25 vCPU-minutes.", "A calculation may also rest on runs that weren't added for it."]}}